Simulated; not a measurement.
{"formula": "Sb2SeS2", "space_group": "Pnma", "property": "point defect", "of": {"defect": "S vacancy", "site": ["S", "4c", 0.3635, 0.25, 0.7662]}, "method": {"name": "r²SCAN+rVV10 supercell at one k-point, searched from several starting structures in PBEsol, corrected for its size, and set against HSE06's band edges", "program": "VASP 6.6.1, with our DFT code for the band edges and the permittivity, and pydefect 0.10.1 for the correction", "known_error": "Seven anion vacancies' levels were 0.6 eV from measured ones on average; formation energies were 0.5 eV off for Schottky and Frenkel pairs, nearly all in halides, and a like calculation of neutral oxygen vacancies was 0.8 eV off."}, "notes": ["The remaining notes are on the crystal's structure and ground state.", "Without spin–orbit coupling, a narrow gap in r²SCAN+rVV10 of a compound of Sb, Te, Hg or Tl can be too wide as well as too narrow."], "caution": "Some of these results are doubtful; see the notes after them.", "structure": {"cell": {"a": 8.658, "b": 5.49, "c": 11.823}, "sites": [["Sb", "4c", 0.138, 0.25, 0.2345], ["Sb", "4c", 0.1504, 0.25, 0.9054], ["Se", "4c", 0.3411, 0.25, 0.0732], ["S", "4c", 0.3635, 0.25, 0.7662], ["S", "4c", 0.4018, 0.25, 0.3962]], "relaxed_in": "r²SCAN+rVV10", "starting_structure": "a calculated one from the Alexandria database"}, "values": {"host_band_gap_eV": 0.74, "stable_charges": [2, 0, -1], "transition_levels": [{"charges": "+2/0", "above_valence_band_eV": 0.07, "below_conduction_band_eV": 0.66}, {"charges": "0/-1", "above_valence_band_eV": 0.68, "below_conduction_band_eV": 0.06}], "formation_energy_with_fermi_level_at_valence_band_top_eV": {"+2": 0.3, "+1": 0.59, "0": 0.44, "-1": 1.12, "-2": 1.88}, "formation_energy_with_fermi_level_in_mid_gap_eV": 0.44, "growth_for_these_energies": {"favours_the_defect": "most", "chemical_potentials_from_elements_at_0_K_eV": {"S": -0.53}, "in_equilibrium_with": ["the phases into which the crystal would decompose, in its place", "elemental Sb", "solid Sb₂S₃ from the Materials Project"]}, "opposite_growth": {"chemical_potentials_from_elements_at_0_K_eV": {"S": -0.06}, "in_equilibrium_with": ["the phases into which the crystal would decompose, in its place", "solid Sb₂S₃ from the Materials Project", "solid Sb₂Se₃ from the Materials Project", "solid SbSe₂ (structure by analogy)"], "adds_to_formation_energy_eV": 0.47}, "unpaired_electrons": {"+2": 0, "0": 0, "-1": 1}, "capture_of_a_carrier": {"charge_before": 2, "captures": "electron", "zero_phonon_line_eV": 0.45, "relaxation_energy_eV": 0.61, "mean_phonon_energy_meV": 9, "huang_rhys_factor": 65.6, "classical_barrier_to_nonradiative_capture_eV": 0.01, "emission_peak_if_radiative_eV": null, "emission_width_at_300_K_eV": null}}, "ground_state": {"method": "r²SCAN+rVV10", "program": "our DFT code", "energy_above_hull_meV_per_atom": 89, "magnetic_order": "none"}, "notes_on_the_results": {"notes": ["By its imaginary polar vibration the perfect crystal would distort at 0 K, and these numbers are for the undistorted form.", "Charges from +2 to −2 were calculated, in a supercell of 60 atoms whose images lie 10.3 Å apart. There, at one mean-value k-point, away from Γ, VASP relaxed 15 defect structures with PBEsol, and then, with r²SCAN+rVV10, the best at each charge that the defect held. A relaxation stops, often at its first step in the second functional, once it is predicted to gain under 4 meV more in the first or 8 meV in the second, and that gain is counted. One that runs out of steps may have up to 50 meV left. The size correction (after Kumagai and Oba) uses a static permittivity taken as 24 to over 200 by axis. In our DFT code's perturbation theory with r²SCAN a polar vibration is imaginary, at 111i cm⁻¹, so the crystal has no static permittivity of its own, and that vibration is taken as real and very soft. Of two sites it is on the one that is lowest at a charge of +2, by 0.36 eV in PBEsol. Its other charges were started only there, and on another site its levels may differ.", "Aligned by the mean electrostatic potential, HSE06's valence-band top lies 0.12 eV below r²SCAN+rVV10's, and its conduction-band bottom 0.09 eV above r²SCAN+rVV10's, whose gap is 0.52 eV with the supercell's settings. These values leave out spin–orbit coupling, which narrows the ground state's gap by 0.02 eV. Unless it is said below, a deep level stays put while those edges move, so its depth changes by that edge's shift.", "The level (+2/0) takes more than one electron at once (negative U), and there the charge +1 lies 0.22 eV higher.", "At a charge of +2, its 3 nearest Sb (at first 2.47 to 2.77 Å away) move by 0.1 to 0.4 Å outwards. At a charge of 0, its 3 nearest Sb (at first 2.47 to 2.77 Å away) move by 0.1 to 0.6 Å inwards. At a charge of −1, with one unpaired electron and 46% of the atoms' spin on one Sb, one Sb atom nearby moves 1.9 Å towards the site, and then has 1 Se at 2.58 Å and 1 Sb at 2.91 Å.", "At a charge of −2 it or the atoms near it can rearrange, but the best such structure that was found misses being stable by 0.02 eV where it comes nearest: one Sb atom nearby moves 2.0 Å, into the empty site, and then has 1 Se at 2.61 Å and 2 Sb at 2.90 to 2.96 Å.", "These energies put the crystal 89 meV per atom above its competing phases of other formulas, so it is taken as level with them, which narrows the chemical potentials' range or fixes them.", "At a charge of +2 the defect can capture an electron from the conduction-band bottom, which frees 0.45 eV. The atoms then move, by 11.9 amu^½ Å in mass-weighted distance, and give 0.61 eV to phonons, which is more than that, so it gives off no light. By the forces that set off that motion, the phonons' mean energy is 9 meV, and so the Huang–Rhys factor is 66. The two states' parabolas cross 0.01 eV up, which is the classical barrier to capture without light. Any error in HSE06's gap passes into these energies. This capture is at the level (+2/+1), 0.29 eV above the valence-band top and 0.45 eV below the conduction-band bottom. That isn't among the levels above, since the state at a charge of +1 misses being stable by 0.22 eV where it comes nearest. In that state, with one unpaired electron and 45% of the atoms' spin on one Sb, its 3 nearest Sb (at first 2.47 to 2.77 Å away) move by up to 0.1 Å outwards and 0.5 Å inwards. Stiff modes rule the phonons' mean energy, so the Huang–Rhys factor is a lower bound. In our tests in GaN, this method's emission peaks were 0.15 to 0.9 eV too low.", "That near the valence-band top, and at so high a charge, (+2/0) may not lie in the gap at all, given the error of the correction for the cell's size.", "No growth is in equilibrium with so unstable a crystal. Its own atoms' chemical potentials are on average 0.09 eV higher than those that are used, and one element's may be many times that, which would shift the formation energies, but not the levels.", "The level (+2/0) lies inside r²SCAN's own valence band, and would leave the gap if it moved with that edge to HSE06's. The level (0/−1) lies inside r²SCAN's own conduction band, and would leave the gap if it moved with that edge to HSE06's. The level (0/−1) lies so near the conduction-band bottom that the charge −1 may not be stable. Only the nearest neighbours are listed, so longer bonds may be left out.", "The remaining notes are on the crystal's structure and ground state.", "Another structure of this formula, one built by analogy with a form of Sb₂Te₂Se, in space group R-3m, whose strongest bonds, judged by their lengths, form layers, lies 13 meV per atom below the crystal."]}, "run_times": {"this_property": ["Our DFT code, r²SCAN single point (20 atoms, 24 k-points): 18 s on 4 vCPUs (Intel Xeon 6975P-C).", "Our DFT code, r²SCAN single point (20 atoms, 80 k-points): 13 s on 16 vCPUs (AMD EPYC).", "Our DFT code, r²SCAN single point with band energies (20 atoms, 54 k-points, bands at 79 k-points): 18 s on 16 vCPUs (AMD EPYC).", "Our DFT code, r²SCAN single point with band energies, 4 runs (20 atoms, 54 k-points): from 18 s (bands at 4 k-points) to 44 s (bands at 35 k-points) on 4 vCPUs, summing to 2.1 min.", "Our DFT code, HSE06 single point with band energies (20 atoms, 32 k-points, bands at 3 k-points): 3.2 min on 32 vCPUs (AMD EPYC).", "Our DFT code, r²SCAN DFPT Γ-point phonons, permittivity and Born charges with their ground state (20 atoms, 80 k-points, 400-point k-mesh for the density and further k-points of its own for the field's response): 4.5 min on 16 vCPUs (AMD EPYC).", "pydefect, finite-size charge corrections, 18 runs: 2 to 5 s each on 4 vCPUs, summing to 60 s.", "Its runs, timed or not, include those on the perfect crystal, and any on an element, but not those behind its hull of competing phases."]}}